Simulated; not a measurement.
{"formula": "Rb2LiDyCl6", "space_group": "P2_1/c", "property": "relaxed structure and formation energy", "method": {"name": "r²SCAN+rVV10", "program": "our DFT code"}, "notes": ["A learned potential took the relaxation's first steps, and DFT finished it. No distortion of lower symmetry was looked for, except any that an order of spins or orbitals brings, so the crystal may be unstable against one.", "The hull is built from a list of measured and predicted phases of these elements, in the same method. Most of those were relaxed by a learned potential and then loosely by DFT, which in a few left the potential's cell as it was.", "A label such as Cl1 counts that element's sites, in the structure's order.", "The formation energy is relative to bcc Rb, bcc Li, hcp Dy (taken without spin, though weak 5d moments would lower that metal by about 20 meV per atom in r²SCAN with 4f frozen) and Cl₂ molecules.", "Dy is calculated as trivalent, with its 4f electrons held in the core, so their moment and levels are left out. Its PAW file is pslibrary's, regenerated with an added f projector that was set by agreement with VASP.", "Holding 4f in the core leaves false steps in formation energy from one lanthanide to the next. The energy above the hull mostly cancels these steps. A frozen 4f shell overstates the lanthanides' contraction. In our r²SCAN tests against measured cells, insulators' volumes were typically 2% too large with Pr or Nd and 1 to 2% too small with Dy to Tm, against 0.5% too large with Y, La or Lu.", "The gap in r²SCAN+rVV10 is usually too narrow, but the 4f levels that are left out, above all Pr's and Tb's, can really lie inside a wide gap, and make the real one narrower still."], "structure": {"cell": {"a": 7.22, "b": 7.216, "c": 12.558, "beta": 124.98}, "sites": [["Rb", "4e", 0.2455, 0.0209, 0.7494], ["Li", "2a", 0, 0, 0], ["Dy", "2d", 0.5, 0, 0.5], ["Cl", "4e", 0.1981, 0.2246, 0.4808], ["Cl", "4e", 0.2575, 0.7169, 0.4819], ["Cl", "4e", 0.2838, 0.0011, 0.2471]], "relaxed_in": "r²SCAN+rVV10", "before_relaxation": {"source": "a calculated one from the Alexandria database", "space_group": "P2_1/c", "cell": {"a": 7.381, "b": 7.391, "c": 12.836, "beta": 125.05}, "sites": [["Rb", "4e", 0.2468, 0.0183, 0.7497], ["Li", "2a", 0, 0, 0], ["Dy", "2d", 0.5, 0, 0.5], ["Cl", "4e", 0.2038, 0.2224, 0.4831], ["Cl", "4e", 0.2618, 0.7205, 0.4839], ["Cl", "4e", 0.2818, 0.0029, 0.2495]]}}, "values": {"formation_energy_eV_per_atom": -2.488, "energy_above_hull_meV_per_atom": 0, "band_gap_eV": 5.66, "gap_is_direct": true, "least_direct_gap_eV": 5.66, "density_g_per_cm3": 3.43, "volume_Å3_per_atom": 26.8, "magnetic_order_without_4f_moments": "none", "dimensions_of_bonding": 3, "is_polar": false, "nearest_neighbours_Å": {"Li–Cl": 2.54, "Dy–Cl": 2.61, "Rb–Cl": 3.34}, "neighbours": {"Rb": "12 Cl at 3.34 to 4.07 Å [RbCl₁₂ cuboctahedron]", "Li": "6 Cl (4 at 2.54 and 2 at 2.56 Å) [LiCl₆ octahedron]", "Dy": "6 Cl (4 at 2.61 and 2 at 2.62 Å) [DyCl₆ octahedron]", "Cl1": "1 Li at 2.54 Å, 1 Dy at 2.61 Å and 4 Rb (3 at 3.34 to 3.61 and 1 at 4.07 Å)", "Cl2": "1 Li at 2.54 Å, 1 Dy at 2.61 Å and 4 Rb (3 at 3.34 to 3.62 and 1 at 4.06 Å)", "Cl3": "1 Li at 2.56 Å, 1 Dy at 2.62 Å and 4 Rb at 3.38 to 3.85 Å"}, "lowest_mixture_of_other_formulas": [{"formula": "Rb3DyCl6", "space_group": "C2/c", "share_of_atoms": 0.6, "formation_energy_eV_per_atom": -2.526, "structure_is_from": "the Materials Project"}, {"formula": "LiCl", "space_group": "Fm-3m", "share_of_atoms": 0.2, "formation_energy_eV_per_atom": -2.126, "structure_is_from": "the Materials Project"}, {"formula": "RbDy2Cl7", "space_group": "Pnma", "share_of_atoms": 0.2, "formation_energy_eV_per_atom": -2.68, "structure_is_from": "the Materials Project"}], "energy_above_that_mixture_meV_per_atom": -11}, "notes_on_the_results": {"notes": ["Through its 6 Cl, Li shares corners with 6 Dy. Through its 6 Cl, Dy shares corners with 6 Li. That count leaves out Rb.", "Another structure of this formula, one from the Materials Project in space group Fm-3m, lies 2 meV per atom above the crystal, which counts as a tie, and has nearly the same volume.", "No moments survive from a start with parallel spins.", "The band gap is direct, at Γ."], "on_the_method": {"known_error": "On compounds with a large volume per atom in our tests, it missed measured formation enthalpies by 0.06 eV per atom and volumes by 1.7% on average. Its competing phases and elements may have used any of our builds. Put on one zero, their energies agreed within 0.13 meV per atom in nine of ten, but about one magnetic run in fifty ended in another state."}}, "run_times": {"relaxation_and_ground_state": ["The learned potential PET-OMat, first guess at the structure, which DFT may not use (20 atoms): 9 s on 4 vCPUs (Intel Xeon).", "Our DFT code, r²SCAN+rVV10 single point, 2 runs (20 atoms): 5 s (72 k-points) and 11 s (24 k-points, spin-polarised) on 16 vCPUs.", "Our DFT code, r²SCAN+rVV10 relaxation (20 atoms, 24 k-points, 5 steps): 6 s on 16 vCPUs (AMD EPYC).", "Our DFT code, r²SCAN+rVV10 single point with band energies, 2 runs (20 atoms, 24 k-points): 7 s (bands at 53 k-points) and 10 s (bands at 26 k-points) on 16 vCPUs.", "Together these used 11 vCPU-minutes."]}}